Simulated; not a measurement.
{"formula": "Ba3VO6", "space_group": "Cmc2_1", "property": "spontaneous polarisation and its reversal", "method": {"name": "r²SCAN, with a search for a non-polar structure from which the Berry phase could be followed, at 0 K", "program": "The DFT code, with our own scripts for that search", "known_error": "The error of these figures isn't known, since our tests against measurement counted no such run."}, "notes": ["The remaining notes are on the crystal's structure and ground state.", "Where the moments lie on non-metals, the gap in r²SCAN can be far narrower than a hybrid functional's.", "r²SCAN can choose the wrong magnetic order, or give one to a crystal that really has none."], "caution": "Some of these results are doubtful; see the notes after them.", "structure": {"cell": {"a": 10.477, "b": 13.16, "c": 5.738}, "sites": [["Ba", "4a", 0, 0.107, 0], ["Ba", "8b", 0.1944, 0.3898, 0.0291], ["V", "4a", 0, 0.3044, 0.5707], ["O", "4a", 0, 0.295, 0.2711], ["O", "4a", 0, 0.4274, 0.6685], ["O", "8b", 0.1314, 0.2468, 0.6913], ["O", "8b", 0.1617, 0.0075, 0.267]], "relaxed_in": "r²SCAN", "starting_structure": "a calculated one from the Alexandria database"}, "values": {"spontaneous_polarisation_μC_per_cm2": null, "switching_barrier_upper_bound_meV_per_atom": null, "polar_well_depth_upper_bound_meV_per_atom": null, "ideal_switching_field_upper_bound_MV_per_cm": null}, "ground_state": {"method": "r²SCAN", "program": "dft", "energy_above_hull_meV_per_atom": 99, "magnetic_order": "ferromagnetic", "kind_of_order_is_decided_in_this_method": false}, "notes_on_the_results": {"notes": ["No polarisation or barrier is given. The reference is a non-polar structure halfway to the reversed crystal, but the electrons' state and its Berry phase couldn't be followed smoothly to it. Each atom is taken straight to a nearby place of its kind in the reversed copy, so routes on which a group turns far, and most on which layers slide, aren't tried.", "Relaxed with its symmetry held, the reference has space group P2_1/m, and came out 5.9 meV per atom above the crystal.", "With its own axes and origin, it has a = 7.82 Å, b = 6.041 Å, c = 8.165 Å and beta = 103.84°, with Ba at 2e (0.079, 0.25, 0.2376), Ba at 2e (0.6071, 0.25, 0.8968), Ba at 2e (0.6587, 0.25, 0.4368), V at 2e (0.1397, 0.25, 0.7759), O at 2e (0.0406, 0.25, 0.5674), O at 2e (0.9792, 0.25, 0.8872), O at 4f (0.2714, 0.0187, 0.8265) and O at 4f (0.364, 0.0431, 0.3161).", "The calculations for this reference didn't settle, so no depth is given for the polar well.", "The search went on to far references, which take a large shear, or a shift of over 1.2 Å for some atom or 0.56 Å as a root mean square. Their paths' values are printed only for comparison, since a real crystal may well not switch by so long a route.", "A far one, in space group C2/m, lies 74.2 meV per atom above the crystal. Its unrelaxed path's barrier is 323 meV per atom, and it carries 91.8 μC/cm².", "A far one, in space group P-1, lies 134 meV per atom above the crystal. It gives no polarisation, since it came out with no gap, or one under 0.15 eV, which in a magnet may be a failing of the calculation.", "The remaining notes are on the crystal's structure and ground state.", "The magnetic order is undecided, since the lowest states are too close to rank with confidence.", "A distortion to a lower symmetry strains the crystal by up to 0.4% and shifts atoms by up to 0.10 Å, which is averaged out in the structure that is given."]}, "run_times": {"this_property": ["r²SCAN relaxation, 6 runs (20 atoms, spin-polarised): from 13 s (54 k-points, 2 steps) to 2.4 min (100 k-points, 7 steps) on 16 vCPUs (AMD EPYC), summing to 7.0 min.", "r²SCAN single point, 3 runs (20 atoms, spin-polarised): from 16 s (96 k-points) to 3.8 min (240 k-points) on 16 vCPUs (AMD EPYC), summing to 4.5 min.", "r²SCAN single point with band energies, 6 runs (20 atoms, 96 k-points, spin-polarised): from 15 s (bands at 9 k-points) to 33 s (bands at 63 k-points) on 16 vCPUs (AMD EPYC), summing to 2.5 min.", "r²SCAN single point with Berry-phase polarisation, 33 runs (20 atoms, spin-polarised): from 58 s (45 k-points) to 3.5 min (80 k-points) on 16 vCPUs (AMD EPYC), summing to 61 min.", "The learned potential PET-OMat, screening of polarisation-switching paths (20 atoms, 2 paths): 35 s on 4 vCPUs (AMD EPYC).", "Together these used 20 vCPU-hours."]}}